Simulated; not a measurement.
{"formula": "SrAgScTe2Se", "space_group": "Cmcm", "property": "band gap under pressure", "method": {"name": "r²SCAN+rVV10, from cells of slightly less and more volume with the shape and atoms relaxed, at 0 K", "program": "dft", "known_error": "In our tests of r²SCAN on nine mostly stiff crystals without moments, the gap's dE/d ln V was on average 1.0 eV from the measured one and its dE/dP 7 meV per GPa, though a soft crystal's error per GPa can be many times that."}, "notes": ["The slopes leave out spin–orbit coupling, which can change them.", "The remaining notes are on the crystal's structure and ground state.", "r²SCAN+rVV10 puts Cu's and Ag's filled d levels too high, so such a compound's gap is typically 0.6 to 1.1 eV too narrow, and can close.", "With spin–orbit coupling a gap in r²SCAN+rVV10 is usually too narrow, so it needn't be nearer the real one than the gap without."], "structure": {"cell": {"a": 4.272, "b": 14.241, "c": 10.626}, "sites": [["Ag", "4c", 0, 0.4746, 0.25], ["Sr", "4c", 0, 0.7423, 0.25], ["Sc", "4a", 0, 0, 0], ["Te", "8f", 0, 0.3587, 0.046], ["Se", "4c", 0, 0.08, 0.25]], "relaxed_in": "r²SCAN+rVV10", "starting_structure": "a calculated one from the Open Quantum Materials Database"}, "values": {"gap_slope_with_pressure_meV_per_GPa": -45.7, "gap_slope_with_log_volume_eV": 2.24, "least_direct_gap_slope_with_log_volume_eV": 1.74, "hydrostatic_bulk_modulus_GPa": 49.1}, "ground_state": {"method": "r²SCAN+rVV10", "program": "dft", "energy_above_hull_meV_per_atom": 67, "band_gap_eV": 0.79, "band_gap_with_spin_orbit_eV": 0.64, "magnetic_order": "none"}, "notes_on_the_results": {"notes": ["With 2% less and more volume (steps of 0.02 in ln V), and the shape and atoms relaxed, the pressure changes by +1.03 and −0.94 GPa, which is a bulk modulus of 49.1 GPa. Each 1% of volume changes a by 0.30%, b by 0.39% and c by 0.31%.", "The r²SCAN+rVV10 gap changes by −46 meV when squeezed and by +44 meV when stretched, so dE/d ln V is 2.24 eV and dE/dP is −45.7 meV per GPa.", "The least direct gap changes by −36 meV when squeezed and by +34 meV when stretched, so its dE/d ln V is 1.74 eV and its dE/dP is −35.4 meV per GPa."]}, "run_times": {"this_property": ["r²SCAN+rVV10 relaxation in a fixed cell, 6 runs (12 atoms, 144 k-points): from 13 s (1 step) to 24 s (5 steps) on 16 vCPUs, summing to 1.9 min.", "r²SCAN+rVV10 single point with band energies, 3 runs (12 atoms, bands at 54 k-points): from 9 s (96 k-points) to 14 s (80 k-points) on 16 vCPUs (AMD EPYC), summing to 34 s.", "Together these used 39 vCPU-minutes."]}}